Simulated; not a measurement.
{"formula": "TiRuPtGa", "space_group": "I-4m2", "property": "relaxed structure and formation energy", "method": {"name": "r²SCAN", "program": "dft", "known_error": "On alloys and other crystals with few anions or none in our tests, it missed measured formation enthalpies by 0.05 eV per atom and volumes by 1.5% on average. Its competing phases and elements may have used any of our builds. Put on one zero, their energies agreed within 0.13 meV per atom in nine of ten, but about one magnetic run in fifty ended in another state."}, "notes": ["A learned potential took the relaxation's first steps, and DFT finished it. No distortion of lower symmetry was looked for, except any that an order of spins or orbitals brings, so the crystal may be unstable against one.", "The values with spin–orbit coupling rest on a further run, with no atom moved. All the others leave it out.", "The hull is built from a list of measured and predicted phases of these elements, in the same method. Most of those were relaxed by a learned potential and then loosely by DFT, which in a few left the potential's cell as it was.", "In our tests the cohesive energies of 22 transition metals missed by 0.4 eV per atom on average, and a compound carries its elements' errors in proportion.", "The states at the Fermi level are averaged over about 0.1 eV.", "Our list of phases has no other structure of this formula, so none was compared."], "values": {"formation_energy_eV_per_atom": -0.82, "energy_above_hull_meV_per_atom": 0, "cohesive_energy_eV_per_atom": 5.69, "band_gap_eV": 0.0, "states_at_fermi_level_per_eV_per_atom": 0.26, "unenhanced_sommerfeld_coefficient_mJ_per_K2_per_mol_of_atoms": 0.6, "density_g_per_cm3": 11.92, "volume_Å3_per_atom": 14.4, "magnetic_order": "none", "list_of_orders": [{"order": "spins opposed in 2/3 of the Ru–Ru pairs at 4.35 Å (0.6 μB on Ru)", "energy_meV_per_magnetic_atom": -8.9}, {"order": "parallel spins (0.5 μB on Ru and 0.2 μB on Pt)", "energy_meV_per_magnetic_atom": 0}, {"order": "no moments", "energy_meV_per_magnetic_atom": 20}], "formation_energy_with_spin_orbit_eV_per_atom": -0.81, "band_gap_with_spin_orbit_eV": 0.0, "states_at_fermi_level_with_spin_orbit_per_eV_per_atom": 0.26, "dimensions_of_bonding": 3, "is_polar": false, "nearest_neighbours_Å": {"Ru–Ga": 2.67, "Ti–Pt": 2.67, "Ti–Ru": 2.67}, "neighbours": {"Ti": "4 Ru at 2.67 Å, 4 Pt at 2.67 Å and 4 Ga at 2.90 Å [cuboctahedron]", "Ru": "4 Ti at 2.67 Å, 4 Ga at 2.67 Å and 4 Pt at 2.90 Å [cuboctahedron]", "Pt": "4 Ti at 2.67 Å, 4 Ga at 2.67 Å and 4 Ru at 2.90 Å [cuboctahedron]", "Ga": "4 Ru at 2.67 Å, 4 Pt at 2.67 Å and 4 Ti at 2.90 Å [cuboctahedron]"}, "lowest_mixture_of_other_formulas": [{"formula": "Ti2Ru3Ga", "space_group": "P-3m1", "share_of_atoms": 0.5, "formation_energy_eV_per_atom": -0.754, "structure_is_by_analogy": true}, {"formula": "Pt2TiGa", "space_group": "P6_3/mmc", "share_of_atoms": 0.333, "formation_energy_eV_per_atom": -0.897, "structure_is_from": "Alexandria"}, {"formula": "PtGa", "space_group": "P6_3/mmc", "share_of_atoms": 0.167, "formation_energy_eV_per_atom": -0.708, "structure_is_from": "Alexandria"}], "energy_above_that_mixture_meV_per_atom": -26}, "structure": {"cell": {"a": 4.096, "c": 6.867}, "sites": [["Ti", "2a", 0, 0, 0], ["Ru", "2c", 0, 0.5, 0.25], ["Pt", "2d", 0, 0.5, 0.75], ["Ga", "2b", 0, 0, 0.5]], "relaxed_in": "r²SCAN", "before_relaxation": {"source": "a calculated one from the Alexandria database", "space_group": "F-43m", "cell": {"a": 6.269}, "sites": [["Ti", "4a", 0, 0, 0], ["Ru", "4c", 0.25, 0.25, 0.25], ["Pt", "4d", 0.75, 0.75, 0.75], ["Ga", "4b", 0.5, 0.5, 0.5]]}}, "notes_on_the_results": {"notes": ["The crystal's relaxation began in space group F-43m with 4 atoms in the primitive cell, and didn't keep that symmetry.", "The formation energy is relative to ω-Ti (lower in r²SCAN than its usual form), hcp Ru, fcc Pt and α-Ga.", "This is the lowest state found from nine collinear starts. The list's distances and energies, per Ru, are from rougher runs with fewer k-points, on the structure relaxed from parallel spins. With the two compared states relaxed and with the full k-points, this state lies 294 meV per Ru below parallel spins."]}, "run_times": {"relaxation_and_ground_state": ["The learned potential PET-MAD, first guess at the structure, which DFT may not use (4 atoms): 13 s on 4 vCPUs (AMD EPYC).", "r²SCAN single point, 11 runs: from 6 s (4 atoms, 6×6×6 k-mesh, spin-polarised) to 54 s (16 atoms, 128 k-points, spin-polarised, light settings) on 4 vCPUs, summing to 2.8 min.", "r²SCAN single point (16 atoms, 1,024 k-points, spin-polarised): 69 s on 16 vCPUs (Intel Xeon).", "r²SCAN relaxation (4 atoms, 9×9×9 k-mesh, spin-polarised, 5 steps): 12 s on 4 vCPUs (AMD EPYC).", "r²SCAN relaxation, 4 runs (spin-polarised): from 12 s (4 atoms, 15×15×15 k-mesh, 4 steps) to 3.7 min (16 atoms, 1,024 k-points, 10 steps) on 16 vCPUs, summing to 5.6 min.", "r²SCAN single point (8 atoms, 256 k-points, spin-polarised, light settings): 50 s on 4 vCPUs (AMD EPYC).", "r²SCAN single point with band energies (4 atoms, 800 k-points, bands at 301 k-points): 18 s on 4 vCPUs (Intel Xeon).", "r²SCAN single point with density of states (4 atoms, 14×14×14 k-mesh): 24 s on 4 vCPUs (AMD EPYC).", "r²SCAN+SOC single point with density of states (4 atoms, 14×14×14 k-mesh): 18 s on 16 vCPUs (Intel Xeon).", "Together these used 2.2 vCPU-hours."]}}